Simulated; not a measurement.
{"formula": "NpTa3O10", "space_group": "Fddd", "property": "magnetic ground state among collinear orders", "method": {"name": "r²SCAN", "program": "dft", "known_error": "On compounds of Ce, Yb and the actinides in our tests, it told rightly whether a magnet has a net moment or is an antiferromagnet in 29 of 41, and gave moments to 30 of 43 that have no magnetic order."}, "notes": ["The moments are spins alone, and a site's is that within a sphere whose radius is about 0.4 of its atom's shortest bond.", "A label such as O2 counts that element's sites, in the structure's order.", "The values with spin–orbit coupling rest on a further run, with no atom moved and the spins started along c. All the others leave it out. A small change in an actinide's spin doesn't show that the coupling matters little.", "A partly filled 5f shell has several states in r²SCAN, and a calculation can end in one that is up to 0.1 eV per atom above the lowest, with another gap and another ranking of the magnetic orders.", "The moments on neptunium are the spins alone, without the orbital moment, which opposes the spin and is usually as large or larger. The real moments on neptunium, and their order, may be quite different, or they may vanish.", "The fillings of the 5f orbitals in these states weren't compared, so some of the difference between them may not be a coupling of the spins.", "r²SCAN puts the filled 5f levels of neptunium too high and the empty ones too low, so the real gap may be much wider than r²SCAN's, as it was by 1.5 to 2 eV in our tests of three dioxides."], "caution": "Some of these results are doubtful; see the notes after them.", "structure": {"origin_choice": 2, "cell": {"a": 7.443, "b": 12.869, "c": 15.883}, "sites": [["Np", "8a", 0.125, 0.125, 0.125], ["Ta", "8b", 0.125, 0.125, 0.625], ["Ta", "16g", 0.125, 0.125, 0.3857], ["O", "16f", 0.125, 0.3295, 0.125], ["O", "16g", 0.125, 0.125, 0.0086], ["O", "16g", 0.125, 0.125, 0.5014], ["O", "32h", 0.0712, 0.2729, 0.8782]], "relaxed_in": "r²SCAN", "starting_structure": "a guess, made by putting other elements into another crystal's structure, and relaxing or resizing it with learned potentials"}, "values": {"magnetic_order": "antiferromagnetic", "kind_of_order_is_decided_in_this_method": true, "net_moment_μB_per_formula_unit": 0.0, "site_moments_μB": {"Np": [1.61, -1.61], "O2": [0.09, -0.09]}, "with_spin_orbit": {"sizes_of_spin_moments_μB": {"Np": 1.54}}, "without_it_on_the_same_k_points": {"sizes_of_spin_moments_μB": {"Np": 1.61}}, "list_of_orders": [{"order": "the ground state's order (spins opposed in half of the Np–Np pairs at 5.44 Å and 2/3 at 7.43 Å)", "energy_meV_per_magnetic_atom": -29}, {"order": "spins opposed in 3/4 of the Np–Np pairs at 5.44 Å and 2/3 at 7.43 Å", "energy_meV_per_magnetic_atom": -29}, {"order": "spins opposed in half of the Np–Np pairs at 5.44 Å and none at 7.43 Å", "energy_meV_per_magnetic_atom": -0.1}, {"order": "spins opposed in 1/4 of the Np–Np pairs at 5.44 Å and 2/3 at 7.43 Å", "energy_meV_per_magnetic_atom": 0.0}, {"order": "parallel spins", "energy_meV_per_magnetic_atom": 0}, {"order": "spins opposed in all of the Np–Np pairs at 5.44 Å and none at 7.43 Å", "energy_meV_per_magnetic_atom": 0.1}]}, "ground_state": {"method": "r²SCAN", "program": "dft", "energy_above_hull_meV_per_atom": 0}, "notes_on_the_results": {"notes": ["By their coarse meshes of k-points, the list's energies can be several meV off.", "Spins are opposed in half of the Np–Np pairs at 5.44 Å and in 2/3 at 7.44 Å. The spins form alternating (011) layers, 5.0 Å apart.", "This is the lowest state found from seven collinear starts. The list's distances and energies, per Np, are from rougher runs with fewer k-points, on the structure relaxed from parallel spins. With the two compared states relaxed and with the full k-points, this state lies 32 meV per Np below parallel spins. The list leaves out the state without moments, which lies at +1431.", "In its magnetic order, a distortion strains the crystal by up to 0.3% and shifts atoms by up to 0.03 Å, which is averaged out in the structure that is given."]}}